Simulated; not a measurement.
{"formula": "LaNiRu", "space_group": "Imma", "property": "Mössbauer parameters", "of": {"nucleus": "99Ru"}, "method": {"name": "r²SCAN", "program": "dft", "known_error": "In our tests its isomer shifts missed 11 measured ones by 0.06 mm/s on average, of a range of 1.9."}, "notes": ["The parameters are for atoms at rest. Velocities are for the γ ray of 89.4 keV. The coupling is eQVzz, for the excited level's tabulated quadrupole moment Q of +231 mb (Stone, IAEA, INDC(NDS)-0833, 2021).", "The hyperfine field rests on the calculated magnetic order, leaves out its orbital and dipolar parts, which can be as large, and isn't given as a value. In our tests on two oxides, with parallel spins, it was 0.9 and 2.9 times the measured one.", "The isomer shift is against Ru metal, from the density at the nucleus by a straight line that is fitted to the measured shifts of 11 sites. Four of those are complex ions, which we calculated in salts of our own choice. We haven't compared this nucleus's calculated couplings with measured ones.", "The gradients are those of the magnetic state, whose order, uneven filling of the orbitals or slight distortion can give a site a gradient or an asymmetry that the structure's symmetry forbids."], "caution": "The crystal's structure or ground state is in some doubt; see the notes after the results.", "structure": {"cell": {"a": 5.076, "b": 5.319, "c": 7.798}, "sites": [["La", "4e", 0, 0.25, 0.6206], ["Ni", "4a", 0, 0, 0], ["Ru", "4c", 0.25, 0.25, 0.25]], "relaxed_in": "r²SCAN", "starting_structure": "a calculated one from the Open Quantum Materials Database"}, "values": {"sites": {"Ru": {"isomer_shift_mm_per_s": 0.1, "quadrupole_coupling_mm_per_s": -0.62, "Vzz_1e21_V_per_m2": -7.95, "asymmetry": 0.69, "Vzz_axis": "at 62° to its shortest bond (to Ru)", "contact_hyperfine_field_T": null}}}, "ground_state": {"method": "r²SCAN", "program": "dft", "energy_above_hull_meV_per_atom": 0, "magnetic_order": "ferromagnetic", "kind_of_order_is_decided_in_this_method": false}, "notes_on_the_results": {"notes": ["At Ru the calculation gives a contact hyperfine field of −1.4 T, counted as positive along the crystal's net spin moment.", "By Löwdin's projections, Ru's d orbitals hold 7.39 electrons, and dxy + dx²−y² − (dxz + dyz)/2 − dz² is +0.08, with z along the axis of Vzz. These counts move charge from anions to cations, so they compare only between sites with like neighbours, and to about 0.03 electron. A positive imbalance makes Vzz more positive, but uneven p orbitals, which aren't counted, often outweigh it.", "The remaining notes are on the crystal's structure and ground state.", "The magnetic order is undecided, since the lowest states are too close to rank with confidence. DFT often gives a metal weak moments that the real one lacks, so this one's may not be real."]}, "run_times": {"this_property": ["r²SCAN single point with electric field gradients, 2 runs (6 atoms, spin-polarised): 63 s (1,944 k-points) and 2.0 min (3,840 k-points) on 16 vCPUs (AMD EPYC).", "r²SCAN single point (6 atoms, 800 k-points, spin-polarised): 2.0 min on 4 vCPUs (AMD EPYC).", "Together these used 57 vCPU-minutes."]}}